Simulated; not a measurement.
{"series": "on several surfaces: first HfCp(NMe₂)₃ binds at X–H and loses NMe₂ as HNMe₂; and in this step O₃ enters a C–H bond of the grafted group's NMe₂", "what_changes": "the surface", "about": "These values are gathered from the members' own records, and the series may have further members that aren't given here. A pair of members is compared in the methods that have both. The methods disagree on it if two put it in opposite orders, each by more than any stated margin, and it's otherwise too close to tell if one is within that margin. Signs are counted likewise. A percentage is null where the mean size is within the margin. Agreement between methods doesn't show that they're right.", "quantities": [{"quantity": "the barrier from the lowest earlier minimum on the surface to the saddle, in eV", "methods_and_checks": [{"for": ["hydroxylated monoclinic HfO₂(-111), with 2.3 terminal OH and 2.3 bridging OH per nm²"], "about": "Plane-wave PAW DFT on slabs in the DFT code, with no zero-point terms. A learned potential proposed the structures, r²SCAN+rVV10 converged them, and any other method is a single point on those. This sort of step hasn't been checked against measurements. Where 17 of our saddles' energies from the gas were set against experiments, mostly for small molecules on silicon and metals, r²SCAN+rVV10 was off by 0.38 eV on average (70% of their mean size), and too low in 16. On the same structures the error was 0.30 eV (55%) in rev-vdW-DF2, 0.28 eV (51%) in RPBE. RPBE has no dispersion term, so can put a state that dispersion binds, as it does a large adsorbed molecule, far too high. The methods' agreement is therefore also counted without it."}, {"for": ["α-cristobalite SiO₂(101) with 4.9 single silanols per nm²"], "about": "Plane-wave PAW DFT on slabs in the DFT code, with no zero-point terms. A learned potential proposed the structures, r²SCAN+rVV10 converged them, and any other method is a single point on those. This sort of step hasn't been checked against measurements. Where 17 of our saddles' energies from the gas were set against experiments, mostly for small molecules on silicon and metals, r²SCAN+rVV10 was off by 0.38 eV on average (70% of their mean size), and too low in 16. On the same structures the error was 0.30 eV (55%) in rev-vdW-DF2, 0.28 eV (51%) in RPBE. RPBE has no dispersion term, so can put a state that dispersion binds, as it does a large adsorbed molecule, far too high. The methods' agreement is therefore also counted without it. A value “on a cluster” is a hybrid's on the slab, corrected to the named method on a cluster that is cut from it, and so isn't independent of that hybrid's."}], "members": [{"member": "hydroxylated monoclinic HfO₂(-111), with 2.3 terminal OH and 2.3 bridging OH per nm²", "note": "Its own record lists a doubt. The program warned of one of its states in RPBE.", "r²SCAN+rVV10": 1.3, "HSE06-D3(BJ)": 1.24, "rev-vdW-DF2": 1.0, "RPBE": 0.89}, {"member": "α-cristobalite SiO₂(101) with 4.9 single silanols per nm²", "note": "Its own record lists a doubt.", "r²SCAN+rVV10": 0.5, "HSE06-D3(BJ)": 0.48, "rev-vdW-DF2": 0.05, "RPBE": 0.04}], "agreement": {"margin": 0.03, "all methods but RPBE": {"on_each_member's_sign": {"agree": 2, "disagree": 0}, "on_each_pair's_order": {"agree": 1, "disagree": 0}}, "all methods": {"on_each_member's_sign": {"agree": 2, "disagree": 0}, "on_each_pair's_order": {"agree": 1, "disagree": 0}}, "HSE06-D3(BJ) against r²SCAN+rVV10": {"on_each_member's_sign": {"agree": 2, "disagree": 0}, "on_each_pair's_order": {"agree": 1, "disagree": 0}, "mean_difference": -0.04, "mean_absolute_difference_as_percent_of_the_mean_size": 4.4, "mean_absolute_difference_in_changes_between_members_as_percent_of_their_mean_size": 5.0}, "rev-vdW-DF2 against r²SCAN+rVV10": {"on_each_member's_sign": {"agree": 2, "disagree": 0}, "on_each_pair's_order": {"agree": 1, "disagree": 0}, "mean_difference": -0.375, "mean_absolute_difference_as_percent_of_the_mean_size": 41.7, "mean_absolute_difference_in_changes_between_members_as_percent_of_their_mean_size": 18.7}, "RPBE against r²SCAN+rVV10": {"on_each_member's_sign": {"agree": 2, "disagree": 0}, "on_each_pair's_order": {"agree": 1, "disagree": 0}, "mean_difference": -0.435, "mean_absolute_difference_as_percent_of_the_mean_size": 48.3, "mean_absolute_difference_in_changes_between_members_as_percent_of_their_mean_size": 6.2}}}, {"quantity": "the largest rise on the whole way from the reactants to the products, any desorption included, in eV", "methods_and_checks": [{"for": ["hydroxylated monoclinic HfO₂(-111), with 2.3 terminal OH and 2.3 bridging OH per nm²"], "about": "Plane-wave PAW DFT on slabs in the DFT code, with no zero-point terms. A learned potential proposed the structures, r²SCAN+rVV10 converged them, and any other method is a single point on those. This sort of step hasn't been checked against measurements. Where 17 of our saddles' energies from the gas were set against experiments, mostly for small molecules on silicon and metals, r²SCAN+rVV10 was off by 0.38 eV on average (70% of their mean size), and too low in 16. On the same structures the error was 0.30 eV (55%) in rev-vdW-DF2, 0.28 eV (51%) in RPBE. RPBE has no dispersion term, so can put a state that dispersion binds, as it does a large adsorbed molecule, far too high. The methods' agreement is therefore also counted without it."}, {"for": ["α-cristobalite SiO₂(101) with 4.9 single silanols per nm²"], "about": "Plane-wave PAW DFT on slabs in the DFT code, with no zero-point terms. A learned potential proposed the structures, r²SCAN+rVV10 converged them, and any other method is a single point on those. This sort of step hasn't been checked against measurements. Where 17 of our saddles' energies from the gas were set against experiments, mostly for small molecules on silicon and metals, r²SCAN+rVV10 was off by 0.38 eV on average (70% of their mean size), and too low in 16. On the same structures the error was 0.30 eV (55%) in rev-vdW-DF2, 0.28 eV (51%) in RPBE. RPBE has no dispersion term, so can put a state that dispersion binds, as it does a large adsorbed molecule, far too high. The methods' agreement is therefore also counted without it. A value “on a cluster” is a hybrid's on the slab, corrected to the named method on a cluster that is cut from it, and so isn't independent of that hybrid's."}], "members": [{"member": "hydroxylated monoclinic HfO₂(-111), with 2.3 terminal OH and 2.3 bridging OH per nm²", "note": "Its own record lists a doubt. The program warned of one of its states in RPBE.", "r²SCAN+rVV10": 1.3, "HSE06-D3(BJ)": 1.24, "rev-vdW-DF2": 1.0, "RPBE": 0.89}, {"member": "α-cristobalite SiO₂(101) with 4.9 single silanols per nm²", "note": "Its own record lists a doubt.", "r²SCAN+rVV10": 0.5, "HSE06-D3(BJ)": 0.48, "rev-vdW-DF2": 0.05, "RPBE": 0.04}], "agreement": {"margin": 0.03, "all methods but RPBE": {"on_each_member's_sign": {"agree": 2, "disagree": 0}, "on_each_pair's_order": {"agree": 1, "disagree": 0}}, "all methods": {"on_each_member's_sign": {"agree": 2, "disagree": 0}, "on_each_pair's_order": {"agree": 1, "disagree": 0}}, "HSE06-D3(BJ) against r²SCAN+rVV10": {"on_each_member's_sign": {"agree": 2, "disagree": 0}, "on_each_pair's_order": {"agree": 1, "disagree": 0}, "mean_difference": -0.04, "mean_absolute_difference_as_percent_of_the_mean_size": 4.4, "mean_absolute_difference_in_changes_between_members_as_percent_of_their_mean_size": 5.0}, "rev-vdW-DF2 against r²SCAN+rVV10": {"on_each_member's_sign": {"agree": 2, "disagree": 0}, "on_each_pair's_order": {"agree": 1, "disagree": 0}, "mean_difference": -0.375, "mean_absolute_difference_as_percent_of_the_mean_size": 41.7, "mean_absolute_difference_in_changes_between_members_as_percent_of_their_mean_size": 18.7}, "RPBE against r²SCAN+rVV10": {"on_each_member's_sign": {"agree": 2, "disagree": 0}, "on_each_pair's_order": {"agree": 1, "disagree": 0}, "mean_difference": -0.435, "mean_absolute_difference_as_percent_of_the_mean_size": 48.3, "mean_absolute_difference_in_changes_between_members_as_percent_of_their_mean_size": 6.2}}}, {"quantity": "the saddle's energy from the gas, in eV", "methods_and_checks": [{"for": ["hydroxylated monoclinic HfO₂(-111), with 2.3 terminal OH and 2.3 bridging OH per nm²"], "about": "Plane-wave PAW DFT on slabs in the DFT code, with no zero-point terms. A learned potential proposed the structures, r²SCAN+rVV10 converged them, and any other method is a single point on those. This sort of step hasn't been checked against measurements. Where 17 of our saddles' energies from the gas were set against experiments, mostly for small molecules on silicon and metals, r²SCAN+rVV10 was off by 0.38 eV on average (70% of their mean size), and too low in 16. On the same structures the error was 0.30 eV (55%) in rev-vdW-DF2, 0.28 eV (51%) in RPBE. RPBE has no dispersion term, so can put a state that dispersion binds, as it does a large adsorbed molecule, far too high. The methods' agreement is therefore also counted without it."}, {"for": ["α-cristobalite SiO₂(101) with 4.9 single silanols per nm²"], "about": "Plane-wave PAW DFT on slabs in the DFT code, with no zero-point terms. A learned potential proposed the structures, r²SCAN+rVV10 converged them, and any other method is a single point on those. This sort of step hasn't been checked against measurements. Where 17 of our saddles' energies from the gas were set against experiments, mostly for small molecules on silicon and metals, r²SCAN+rVV10 was off by 0.38 eV on average (70% of their mean size), and too low in 16. On the same structures the error was 0.30 eV (55%) in rev-vdW-DF2, 0.28 eV (51%) in RPBE. RPBE has no dispersion term, so can put a state that dispersion binds, as it does a large adsorbed molecule, far too high. The methods' agreement is therefore also counted without it. A value “on a cluster” is a hybrid's on the slab, corrected to the named method on a cluster that is cut from it, and so isn't independent of that hybrid's."}], "members": [{"member": "hydroxylated monoclinic HfO₂(-111), with 2.3 terminal OH and 2.3 bridging OH per nm²", "note": "Its own record lists a doubt.", "r²SCAN+rVV10": -0.12, "HSE06-D3(BJ)": 0.15, "rev-vdW-DF2": -0.07, "RPBE": 0.3}, {"member": "α-cristobalite SiO₂(101) with 4.9 single silanols per nm²", "note": "Its own record lists a doubt.", "r²SCAN+rVV10": -0.72, "HSE06-D3(BJ)": -0.3, "rev-vdW-DF2": -0.72, "RPBE": -0.28}], "agreement": {"margin": 0.03, "all methods but RPBE": {"on_each_member's_sign": {"agree": 1, "disagree": 1}, "on_each_pair's_order": {"agree": 1, "disagree": 0}}, "all methods": {"on_each_member's_sign": {"agree": 1, "disagree": 1}, "on_each_pair's_order": {"agree": 1, "disagree": 0}}, "HSE06-D3(BJ) against r²SCAN+rVV10": {"on_each_member's_sign": {"agree": 1, "disagree": 1}, "on_each_pair's_order": {"agree": 1, "disagree": 0}, "mean_difference": 0.345, "mean_absolute_difference_as_percent_of_the_mean_size": 82.1, "mean_absolute_difference_in_changes_between_members_as_percent_of_their_mean_size": 25.0}, "rev-vdW-DF2 against r²SCAN+rVV10": {"on_each_member's_sign": {"agree": 2, "disagree": 0}, "on_each_pair's_order": {"agree": 1, "disagree": 0}, "mean_difference": 0.025, "mean_absolute_difference_as_percent_of_the_mean_size": 6.0, "mean_absolute_difference_in_changes_between_members_as_percent_of_their_mean_size": 8.3}, "RPBE against r²SCAN+rVV10": {"on_each_member's_sign": {"agree": 1, "disagree": 1}, "on_each_pair's_order": {"agree": 1, "disagree": 0}, "mean_difference": 0.43, "mean_absolute_difference_as_percent_of_the_mean_size": 102.4, "mean_absolute_difference_in_changes_between_members_as_percent_of_their_mean_size": 3.3}}}, {"quantity": "the adsorption energy, in eV", "methods_and_checks": [{"for": ["hydroxylated monoclinic HfO₂(-111), with 2.3 terminal OH and 2.3 bridging OH per nm²"], "about": "Plane-wave PAW DFT on slabs in the DFT code, with no zero-point terms. A learned potential proposed the structures, r²SCAN+rVV10 converged them, and any other method is a single point on those. This sort of step hasn't been checked against measurements. Where 17 of our saddles' energies from the gas were set against experiments, mostly for small molecules on silicon and metals, r²SCAN+rVV10 was off by 0.38 eV on average (70% of their mean size), and too low in 16. On the same structures the error was 0.30 eV (55%) in rev-vdW-DF2, 0.28 eV (51%) in RPBE. RPBE has no dispersion term, so can put a state that dispersion binds, as it does a large adsorbed molecule, far too high. The methods' agreement is therefore also counted without it."}, {"for": ["α-cristobalite SiO₂(101) with 4.9 single silanols per nm²"], "about": "Plane-wave PAW DFT on slabs in the DFT code, with no zero-point terms. A learned potential proposed the structures, r²SCAN+rVV10 converged them, and any other method is a single point on those. This sort of step hasn't been checked against measurements. Where 17 of our saddles' energies from the gas were set against experiments, mostly for small molecules on silicon and metals, r²SCAN+rVV10 was off by 0.38 eV on average (70% of their mean size), and too low in 16. On the same structures the error was 0.30 eV (55%) in rev-vdW-DF2, 0.28 eV (51%) in RPBE. RPBE has no dispersion term, so can put a state that dispersion binds, as it does a large adsorbed molecule, far too high. The methods' agreement is therefore also counted without it. A value “on a cluster” is a hybrid's on the slab, corrected to the named method on a cluster that is cut from it, and so isn't independent of that hybrid's."}], "members": [{"member": "hydroxylated monoclinic HfO₂(-111), with 2.3 terminal OH and 2.3 bridging OH per nm²", "note": "Its own record lists a doubt. In its adsorbed state the surface is already a radical, so the gas has begun to react. The program warned of one of its states in RPBE.", "r²SCAN+rVV10": -1.42, "HSE06-D3(BJ)": -1.1, "rev-vdW-DF2": -1.07, "RPBE": -0.59}, {"member": "α-cristobalite SiO₂(101) with 4.9 single silanols per nm²", "note": "Its own record lists a doubt. In its adsorbed state the surface is already a radical, so the gas has begun to react.", "r²SCAN+rVV10": -1.22, "HSE06-D3(BJ)": -0.78, "rev-vdW-DF2": -0.77, "RPBE": -0.03}], "agreement": {"margin": 0.03, "all methods but RPBE": {"on_each_member's_sign": {"agree": 2, "disagree": 0}, "on_each_pair's_order": {"agree": 1, "disagree": 0}}, "all methods": {"on_each_member's_sign": {"agree": 1, "disagree": 0, "too_close_to_tell": 1}, "on_each_pair's_order": {"agree": 1, "disagree": 0}}, "HSE06-D3(BJ) against r²SCAN+rVV10": {"on_each_member's_sign": {"agree": 2, "disagree": 0}, "on_each_pair's_order": {"agree": 1, "disagree": 0}, "mean_difference": 0.38, "mean_absolute_difference_as_percent_of_the_mean_size": 28.8, "mean_absolute_difference_in_changes_between_members_as_percent_of_their_mean_size": 60.0}, "rev-vdW-DF2 against r²SCAN+rVV10": {"on_each_member's_sign": {"agree": 2, "disagree": 0}, "on_each_pair's_order": {"agree": 1, "disagree": 0}, "mean_difference": 0.4, "mean_absolute_difference_as_percent_of_the_mean_size": 30.3, "mean_absolute_difference_in_changes_between_members_as_percent_of_their_mean_size": 50.0}, "RPBE against r²SCAN+rVV10": {"on_each_member's_sign": {"agree": 1, "disagree": 0, "too_close_to_tell": 1}, "on_each_pair's_order": {"agree": 1, "disagree": 0}, "mean_difference": 1.01, "mean_absolute_difference_as_percent_of_the_mean_size": 76.5, "mean_absolute_difference_in_changes_between_members_as_percent_of_their_mean_size": 180.0}}}, {"quantity": "the reaction energy, in eV", "methods_and_checks": [{"for": ["hydroxylated monoclinic HfO₂(-111), with 2.3 terminal OH and 2.3 bridging OH per nm²"], "about": "Plane-wave PAW DFT on slabs in the DFT code, with no zero-point terms. A learned potential proposed the structures, r²SCAN+rVV10 converged them, and any other method is a single point on those. This sort of step hasn't been checked against measurements. Where 17 of our saddles' energies from the gas were set against experiments, mostly for small molecules on silicon and metals, r²SCAN+rVV10 was off by 0.38 eV on average (70% of their mean size), and too low in 16. On the same structures the error was 0.30 eV (55%) in rev-vdW-DF2, 0.28 eV (51%) in RPBE. RPBE has no dispersion term, so can put a state that dispersion binds, as it does a large adsorbed molecule, far too high. The methods' agreement is therefore also counted without it."}, {"for": ["α-cristobalite SiO₂(101) with 4.9 single silanols per nm²"], "about": "Plane-wave PAW DFT on slabs in the DFT code, with no zero-point terms. A learned potential proposed the structures, r²SCAN+rVV10 converged them, and any other method is a single point on those. This sort of step hasn't been checked against measurements. Where 17 of our saddles' energies from the gas were set against experiments, mostly for small molecules on silicon and metals, r²SCAN+rVV10 was off by 0.38 eV on average (70% of their mean size), and too low in 16. On the same structures the error was 0.30 eV (55%) in rev-vdW-DF2, 0.28 eV (51%) in RPBE. RPBE has no dispersion term, so can put a state that dispersion binds, as it does a large adsorbed molecule, far too high. The methods' agreement is therefore also counted without it. A value “on a cluster” is a hybrid's on the slab, corrected to the named method on a cluster that is cut from it, and so isn't independent of that hybrid's."}], "members": [{"member": "hydroxylated monoclinic HfO₂(-111), with 2.3 terminal OH and 2.3 bridging OH per nm²", "note": "Its own record lists a doubt. In RPBE another of its products lies lower.", "r²SCAN+rVV10": -2.58, "HSE06-D3(BJ)": -2.5, "rev-vdW-DF2": -2.18, "RPBE": -1.12}, {"member": "α-cristobalite SiO₂(101) with 4.9 single silanols per nm²", "note": "Its own record lists a doubt.", "r²SCAN+rVV10": -2.72, "HSE06-D3(BJ)": -2.71, "rev-vdW-DF2": -2.4, "RPBE": -1.63}], "agreement": {"margin": 0.03, "all methods but RPBE": {"on_each_member's_sign": {"agree": 2, "disagree": 0}, "on_each_pair's_order": {"agree": 1, "disagree": 0}}, "all methods": {"on_each_member's_sign": {"agree": 2, "disagree": 0}, "on_each_pair's_order": {"agree": 1, "disagree": 0}}, "HSE06-D3(BJ) against r²SCAN+rVV10": {"on_each_member's_sign": {"agree": 2, "disagree": 0}, "on_each_pair's_order": {"agree": 1, "disagree": 0}, "mean_difference": 0.045, "mean_absolute_difference_as_percent_of_the_mean_size": 1.7, "mean_absolute_difference_in_changes_between_members_as_percent_of_their_mean_size": 50.0}, "rev-vdW-DF2 against r²SCAN+rVV10": {"on_each_member's_sign": {"agree": 2, "disagree": 0}, "on_each_pair's_order": {"agree": 1, "disagree": 0}, "mean_difference": 0.36, "mean_absolute_difference_as_percent_of_the_mean_size": 13.6, "mean_absolute_difference_in_changes_between_members_as_percent_of_their_mean_size": 57.1}, "RPBE against r²SCAN+rVV10": {"on_each_member's_sign": {"agree": 2, "disagree": 0}, "on_each_pair's_order": {"agree": 1, "disagree": 0}, "mean_difference": 1.28, "mean_absolute_difference_as_percent_of_the_mean_size": 48.1, "mean_absolute_difference_in_changes_between_members_as_percent_of_their_mean_size": 264.3}}}]}